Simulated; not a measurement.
{"material": "amorphous SiO₂/largely crystalline HfO₂ with an oxide layer of Ba", "family": "dipole layers between amorphous silica and largely crystalline hafnia", "design": {"dopant": "Ba", "codopant": null, "share": 50}, "added_cations_1e14_per_cm2": {"Ba": 7.26}, "method": "Learned potentials made this structure. NEP89 quenched the two films, and PET-MAD relaxed them, and then, with every mass set to 25 u, melted the middle of the stack at 5000 K, held it at 3200 K for 4.5 ps, cooled it to 1400 K in 9 ps and then to 100 K, and relaxed it. r²SCAN at 500 eV (PAW, Γ point, dipole correction) then relaxed it for up to 12 steps, towards 0.12 eV/Å. Atoms tagged 0 stayed where the potentials put them, and those tagged 2 moved as one body. The undoped stacks' and crystalline oxides' values were calculated beforehand in the DFT code, with the same PAW files. A threshold shift is the vacuum step of a blank, which is the same stack with a layer of HfO₂, less this stack's.", "check_against_measurements": "This method missed its check: for six elements, differences between mean shifts were 0.32 V off, where 0.25 was allowed and predicting no change gives 0.44. That supports a large change's direction, and not its size. The other quantities are unchecked. No measured shift was compared for Ba.", "limits": "There is no silicon channel, gate metal or fixed charge, and the layer was put at the interface by hand. The potentials have no explicit long-range electrostatics. PET-MAD's energies favour large dipoles more than r²SCAN's do, so it probably exaggerates differences between layers. The slab's free faces can set its gap. The melt's height is fixed by an assumed volume for each oxide, which the added thickness mostly repeats.", "note": "This is one small glass. Its step scatters from glass to glass by 0.6 to 1.2 V, depending on the layer, so only the mean of many is a prediction. A state's shares are as the DFT code divides it among the atoms, and another division would give other shares.", "zero_of_the_shifts": "The blank only adds HfO₂ to HfO₂, which should shift nothing, yet its vacuum step lies 0.26 ± 0.05 V from that of the stack with no layer, for an unknown cause. So the zero of these shifts is unsure by about that much, and those from the blank were mostly more negative than the measured ones.", "threshold_shift_of_all_cells_V": {"mean": -1.329, "standard_error": 0.079, "cells": 126, "mean_from_the_stack_with_no_layer": -1.066}, "r2SCAN": {"vacuum_step_hafnia_less_silica_eV": -1.21, "slab_gap_eV": 3.589, "highest_filled_state_shares": {"O": 0.94, "Si": 0.04, "Hf": 0.0, "Ba": 0.02}, "lowest_empty_state_shares": {"O": 0.4, "Si": 0.0, "Hf": 0.6, "Ba": 0.0}, "threshold_shift_V": 0.065, "largest_force_left_eV_per_angstrom": 0.095, "dopants": {"Ba": {"effective_coordination_number": 5.02, "oxygen_bond_angstrom": 2.721, "share_of_its_oxygens_on_Si": 0.54, "share_of_its_oxygens_on_Hf": 0.57}}, "Si_O_Si_bridges": 42, "oxygens_on_one_Si": 12, "O_O_bonds": 0}, "structure_from_the_learned_potentials": {"cell_angstrom": [10.5, 10.5, 30.0], "elements": "O O O O O O O O O Si O O Si Si O Si Si Si O O O O O O O Si O O O O O Si O O O O O O O O O O Si Si Si O Si O O O Si O O O Si Si O O Si Si Si O Si O Si Si O O Si O Si Si O Hf O O Hf Hf Hf O O Hf Hf O O O O Hf O O O O Hf Hf Hf Hf Hf O O O O Hf Hf O O O Hf O Hf O O O Hf Hf O O Hf O O Hf O Hf O O O Hf Hf O O O O O O Hf O O O O O O O O O O Ba Ba Ba Ba Ba Ba O O Ba O O O O O Ba O", "tags": "0110111011010100010100100010011100100001110011011111110100010000010011112111221212211112112211111122211222221222112122222212122111112212221211111111111111111111", "positions_angstrom": [[2.528, 2.356, 7.942], [2.503, 0.506, 11.97], [2.379, 8.506, 10.983], [9.384, 2.866, 5.669], [4.209, 9.261, 12.782], [9.601, 8.271, 13.351], [10.449, 0.262, 13.216], [5.701, 1.542, 8.327], [4.168, 1.91, 10.459], [2.344, 8.912, 9.403], [9.777, 0.232, 5.938], [0.71, 6.175, 13.032], [1.121, 2.605, 8.716], [9.537, 9.7, 12.506], [4.651, 5.591, 5.399], [5.046, 5.304, 8.553], [5.757, 1.38, 6.714], [10.149, 10.222, 9.743], [10.267, 6.33, 7.754], [6.634, 4.877, 16.824], [6.161, 8.542, 8.056], [0.676, 4.146, 8.559], [5.59, 3.167, 15.343], [8.3, 8.687, 6.387], [2.06, 7.514, 8.54], [2.782, 2.344, 6.323], [6.346, 7.892, 13.278], [6.246, 7.569, 5.614], [6.214, 5.723, 7.521], [1.758, 8.694, 13.467], [1.27, 10.115, 9.278], [0.56, 7.586, 13.82], [2.756, 3.814, 5.635], [6.211, 10.37, 6.24], [6.826, 1.901, 10.628], [10.495, 1.789, 7.874], [9.468, 9.701, 8.393], [2.093, 6.323, 6.23], [4.251, 1.66, 6.101], [3.878, 9.238, 9.0], [9.38, 1.075, 10.236], [5.707, 8.433, 10.788], [6.706, 8.83, 6.56], [8.045, 3.649, 6.255], [6.344, 7.025, 14.649], [8.059, 10.485, 12.232], [3.29, 5.213, 6.218], [10.019, 9.203, 10.995], [2.775, 3.213, 12.298], [4.679, 6.667, 9.339], [5.058, 7.935, 12.227], [5.47, 4.01, 9.475], [8.636, 2.629, 12.378], [4.188, 6.616, 12.265], [1.117, 7.121, 7.268], [8.233, 1.453, 11.397], [1.428, 1.684, 5.674], [7.371, 4.934, 5.427], [9.78, 4.975, 8.52], [2.752, 1.978, 11.282], [6.162, 5.963, 5.916], [6.855, 2.518, 6.279], [9.676, 9.382, 6.822], [8.59, 4.231, 7.695], [10.389, 1.69, 6.242], [5.158, 8.247, 9.279], [3.717, 4.89, 7.748], [0.492, 8.458, 6.577], [6.748, 4.328, 15.254], [9.415, 5.295, 10.024], [5.55, 2.349, 9.731], [2.636, 9.437, 12.338], [3.54, 9.182, 24.601], [5.684, 3.208, 17.566], [1.274, 3.084, 19.538], [5.202, 0.178, 18.963], [1.791, 2.781, 24.171], [1.792, 8.03, 24.168], [2.094, 1.384, 16.941], [7.043, 6.741, 24.537], [1.155, 8.37, 19.178], [3.54, 5.366, 23.07], [5.291, 8.029, 24.169], [3.669, 2.897, 17.642], [0.713, 7.309, 15.412], [7.194, 9.286, 17.322], [7.104, 5.427, 20.94], [0.045, 0.116, 23.07], [2.098, 0.477, 18.827], [8.21, 6.522, 18.513], [0.039, 3.932, 24.594], [5.29, 9.496, 22.781], [1.804, 6.932, 20.337], [5.127, 9.164, 20.33], [5.308, 6.217, 20.331], [0.049, 10.093, 18.947], [5.274, 1.619, 20.519], [6.764, 1.536, 16.992], [0.042, 6.742, 24.537], [3.542, 1.492, 24.543], [1.792, 4.246, 22.779], [6.769, 7.381, 17.371], [7.3, 0.37, 18.516], [8.793, 9.5, 22.777], [1.793, 1.519, 22.589], [8.794, 6.771, 22.583], [8.791, 2.779, 24.164], [0.042, 9.184, 24.595], [2.007, 1.475, 20.497], [7.038, 3.93, 24.59], [5.288, 1.517, 22.583], [7.042, 1.49, 24.534], [8.572, 7.175, 20.394], [3.002, 4.178, 19.191], [5.291, 6.768, 22.585], [6.663, 7.932, 20.703], [5.289, 2.78, 24.164], [8.79, 4.249, 22.776], [8.797, 1.52, 22.581], [0.041, 5.365, 23.069], [1.794, 6.768, 22.586], [7.041, 0.114, 23.068], [0.287, 0.432, 20.853], [3.541, 3.933, 24.596], [9.012, 8.936, 19.616], [7.04, 5.366, 23.069], [3.541, 0.115, 23.074], [1.323, 2.874, 15.871], [9.105, 1.087, 18.727], [5.238, 7.554, 18.691], [3.421, 5.404, 20.91], [3.665, 7.886, 20.641], [1.794, 9.494, 22.777], [8.792, 8.032, 24.165], [6.748, 0.179, 20.903], [3.541, 6.741, 24.541], [0.042, 1.491, 24.54], [5.289, 4.247, 22.774], [6.596, 2.532, 19.34], [7.042, 9.182, 24.594], [0.511, 0.084, 16.964], [2.067, 5.848, 18.646], [10.426, 6.048, 20.798], [7.724, 7.047, 15.506], [8.599, 5.186, 12.284], [5.606, 0.121, 15.055], [9.091, 3.119, 20.293], [2.618, 8.378, 16.859], [9.635, 1.731, 14.907], [2.129, 5.652, 10.965], [8.282, 4.054, 14.927], [5.271, 7.568, 15.751], [3.137, 4.235, 14.471], [5.01, 4.734, 18.943], [6.108, 5.451, 14.218], [3.34, 0.296, 15.959], [3.714, 0.188, 21.023], [3.652, 2.764, 20.579], [9.827, 5.589, 16.561], [1.49, 2.28, 10.252]]}, "structure_after_r2SCAN": {"cell_angstrom": [10.5, 10.5, 30.0], "elements": "O O O O O O O O O Si O O Si Si O Si Si Si O O O O O O O Si O O O O O Si O O O O O O O O O O Si Si Si O Si O O O Si O O O Si Si O O Si Si Si O Si O Si Si O O Si O Si Si O Hf O O Hf Hf Hf O O Hf Hf O O O O Hf O O O O Hf Hf Hf Hf Hf O O O O Hf Hf O O O Hf O Hf O O O Hf Hf O O Hf O O Hf O Hf O O O Hf Hf O O O O O O Hf O O O O O O O O O O Ba Ba Ba Ba Ba Ba O O Ba O O O O O Ba O", "tags": "0110111011010100010100100010011100100001110011011111110100010000010011112111221212211112112211111122211222221222112122222212122111112212221211111111111111111111", "positions_angstrom": [[2.528, 2.356, 7.942], [2.444, 0.572, 11.981], [2.388, 8.568, 10.958], [9.384, 2.866, 5.669], [4.193, 9.374, 12.738], [9.627, 8.22, 13.258], [10.42, 0.236, 13.264], [5.701, 1.542, 8.327], [4.163, 1.904, 10.467], [2.336, 8.937, 9.376], [9.777, 0.232, 5.938], [0.822, 6.193, 12.917], [1.121, 2.605, 8.716], [9.538, 9.699, 12.49], [4.651, 5.591, 5.399], [5.046, 5.304, 8.553], [5.757, 1.38, 6.714], [10.159, 10.248, 9.725], [10.267, 6.33, 7.754], [6.609, 5.157, 16.697], [6.161, 8.542, 8.056], [0.676, 4.146, 8.559], [5.438, 3.55, 15.197], [8.3, 8.687, 6.387], [2.06, 7.514, 8.54], [2.782, 2.344, 6.323], [6.396, 8.147, 13.179], [6.246, 7.569, 5.614], [6.214, 5.723, 7.521], [1.775, 8.719, 13.451], [1.272, 10.144, 9.233], [0.593, 7.576, 13.734], [2.756, 3.814, 5.635], [6.211, 10.37, 6.24], [6.814, 1.895, 10.628], [10.495, 1.789, 7.874], [9.468, 9.701, 8.393], [2.093, 6.323, 6.23], [4.251, 1.66, 6.101], [3.857, 9.248, 8.925], [9.387, 1.099, 10.211], [5.681, 8.54, 10.732], [6.706, 8.83, 6.56], [8.045, 3.649, 6.255], [6.424, 7.273, 14.538], [8.07, 10.486, 12.188], [3.29, 5.213, 6.218], [10.054, 9.236, 10.978], [2.795, 3.297, 12.257], [4.681, 6.676, 9.336], [5.072, 8.07, 12.192], [5.452, 4.007, 9.472], [8.624, 2.629, 12.362], [4.23, 6.736, 12.255], [1.117, 7.121, 7.268], [8.237, 1.456, 11.372], [1.428, 1.684, 5.674], [7.371, 4.934, 5.427], [9.78, 4.975, 8.52], [2.743, 2.029, 11.289], [6.162, 5.963, 5.916], [6.855, 2.518, 6.279], [9.676, 9.382, 6.822], [8.59, 4.231, 7.695], [10.389, 1.69, 6.242], [5.132, 8.269, 9.249], [3.717, 4.89, 7.748], [0.492, 8.458, 6.577], [6.72, 4.57, 15.143], [9.4, 5.299, 10.013], [5.54, 2.344, 9.732], [2.615, 9.502, 12.317], [3.332, 9.655, 24.44], [5.49, 3.586, 17.386], [1.049, 3.604, 19.45], [5.031, 0.56, 18.817], [1.583, 3.254, 24.01], [1.583, 8.503, 24.008], [2.0, 1.667, 16.74], [6.834, 7.214, 24.376], [1.006, 8.815, 19.056], [3.332, 5.839, 22.909], [5.083, 8.502, 24.008], [3.448, 3.307, 17.434], [0.72, 7.252, 15.314], [7.026, 9.696, 17.119], [6.895, 5.862, 20.783], [-0.164, 0.59, 22.909], [1.885, 0.998, 18.682], [8.058, 6.906, 18.402], [-0.17, 4.405, 24.433], [5.082, 9.97, 22.62], [1.617, 7.343, 20.175], [4.935, 9.58, 20.205], [5.112, 6.629, 20.139], [-0.111, 10.509, 18.785], [5.065, 2.032, 20.351], [6.555, 1.891, 16.823], [-0.166, 7.215, 24.376], [3.334, 1.965, 24.382], [1.583, 4.719, 22.618], [6.666, 7.783, 17.232], [7.126, 0.766, 18.346], [8.585, 9.974, 22.616], [1.585, 1.992, 22.428], [8.586, 7.244, 22.422], [8.583, 3.252, 24.003], [-0.166, 9.657, 24.434], [1.781, 1.973, 20.353], [6.83, 4.403, 24.429], [5.08, 1.99, 22.422], [6.834, 1.964, 24.373], [8.386, 7.62, 20.246], [2.812, 4.603, 18.992], [5.083, 7.242, 22.424], [6.485, 8.37, 20.541], [5.081, 3.253, 24.003], [8.582, 4.722, 22.615], [8.588, 1.994, 22.42], [-0.168, 5.838, 22.908], [1.585, 7.241, 22.425], [6.833, 0.587, 22.907], [0.065, 0.906, 20.685], [3.333, 4.406, 24.436], [8.814, 9.38, 19.428], [6.832, 5.839, 22.908], [3.333, 0.588, 22.914], [1.142, 3.101, 15.689], [8.95, 1.502, 18.45], [5.097, 7.946, 18.516], [3.217, 5.835, 20.723], [3.478, 8.305, 20.455], [1.586, 9.967, 22.616], [8.584, 8.505, 24.004], [6.56, 0.636, 20.767], [3.333, 7.214, 24.38], [-0.167, 1.964, 24.38], [5.08, 4.72, 22.614], [6.399, 2.914, 19.154], [6.833, 9.655, 24.433], [0.45, 0.303, 16.791], [1.871, 6.282, 18.452], [10.234, 6.513, 20.649], [7.754, 7.374, 15.458], [8.704, 5.208, 12.311], [5.524, 0.381, 14.886], [8.862, 3.505, 20.148], [2.444, 8.646, 16.7], [9.489, 1.808, 14.866], [2.231, 5.676, 10.858], [8.247, 4.176, 14.899], [5.268, 7.76, 15.589], [2.922, 4.556, 14.387], [4.814, 5.153, 18.728], [6.295, 5.718, 14.043], [3.271, 0.564, 15.813], [3.503, 0.645, 20.86], [3.468, 3.21, 20.37], [9.706, 5.726, 16.612], [1.485, 2.302, 10.249]]}, "run_times": ["melt and quench of 2 cells with the learned potential PET-MAD, 64 runs (160 atoms): 2,282 to 7,462 s each on 4 vCPUs (AMD EPYC, Intel Xeon).", "r²SCAN relaxation, 126 runs (160 atoms): 100 to 864 s each on 16 vCPUs (AMD EPYC, Intel Xeon).", "HSE06 single point, 4 runs (160 atoms): 441 to 710 s each on 16 vCPUs (AMD EPYC, Intel Xeon)."]}